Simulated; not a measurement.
{"formula": "TbTaO4", "space_group": "P2/c", "property": "elastic stiffness", "method": {"name": "r²SCAN, from the stresses under strains of about 1% with the atoms relaxed, at 0 K", "program": "our DFT code", "known_error": "In our tests of r²SCAN on semiconductors and insulators without moments, the bulk modulus was typically 6% from the measured one (167 crystals), and the shear modulus 4%, mostly too high (57)."}, "notes": ["The constants are the independent ones, in Voigt's notation, with x along a and y in the plane of a and b.", "The first three moduli are a polycrystal's, as Hill's means of Reuss's and Voigt's bounds, and they give the sound speeds and the Debye temperature. The hydrostatic bulk modulus is a single crystal's, in the limit of zero pressure. The minimum conductivity is Cahill's estimate of what vibrations alone would carry in the same solid fully disordered, at high temperature, and isn't the crystal's.", "An elastically stable crystal can still have unstable vibrations.", "With 4f held in the core, any softening from those electrons' order or their response to a strain is left out. In our tests on 19 such crystals of trivalent lanthanides, eight of them elements, the bulk modulus was typically 4% from the measured one.", "The values leave out spin–orbit coupling.", "The remaining notes are on the crystal's structure and ground state.", "Tb is calculated as trivalent, with its 4f electrons held in the core, so their moment and levels are left out. Its PAW file is pslibrary's, regenerated with an added f projector that was set by agreement with VASP.", "Tb's filled 4f level can really lie above the anions' bands, and narrow the gap greatly.", "The gap in r²SCAN is usually too narrow, unless a real 4f level lies inside it.", "The ground state's values with spin–orbit coupling are our DFT code's without it, plus the changes that VASP finds in r²SCAN, since our DFT code can't add it with our PAW files that hold 4f electrons in the core."], "values": {"bulk_modulus_GPa": 165, "shear_modulus_GPa": 78.3, "young_modulus_GPa": 203, "poisson_ratio": 0.3, "elastically_stable": true, "elastic_constants_GPa": {"C11": 324, "C12": 101, "C13": 131, "C22": 213, "C23": 101, "C33": 329, "C44": 68.2, "C55": 77.2, "C66": 76.4, "C15": 19.9, "C25": -7.9, "C35": 12.6, "C46": -5.5}, "density_g_per_cm3": 9.05, "hydrostatic_bulk_modulus_GPa": 161, "bulk_modulus_bounds_GPa": [161, 170], "shear_modulus_bounds_GPa": [76.6, 79.9], "universal_anisotropy_index": 0.27, "bulk_over_shear_modulus": 2.11, "young_moduli_along_x_y_z_GPa": [246, 165, 255], "linear_compressibilities_along_x_y_z_per_TPa": [1.49, 3.29, 1.45], "longitudinal_sound_speed_km_per_s": 5.46, "transverse_sound_speed_km_per_s": 2.94, "mean_sound_speed_km_per_s": 3.28, "debye_temperature_K": 423, "minimum_lattice_thermal_conductivity_W_per_m_K": 1.2}, "structure": {"cell": {"a": 5.13, "b": 5.462, "c": 5.323, "beta": 96.57}, "sites": [["Tb", "2e", 0, 0.2352, 0.25], ["Ta", "2f", 0.5, 0.6945, 0.25], ["O", "4g", 0.252, 0.0838, 0.6008], ["O", "4g", 0.2684, 0.4381, 0.9902]], "relaxed_in": "r²SCAN", "starting_structure": "a calculated one from the Materials Project"}, "ground_state": {"method": "r²SCAN", "program": "our DFT code", "energy_above_hull_meV_per_atom": 0, "magnetic_order_without_4f_moments": "none"}, "run_times": {"this_property": ["Our DFT code, r²SCAN relaxation in a fixed cell for the elastic constants, 9 runs (12 atoms, 126 k-points): from 7 s (1 step) to 19 s (5 steps) on 16 vCPUs (AMD EPYC), summing to 2.1 min."]}}